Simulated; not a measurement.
{"formula": "GdBe2B4O8(BO3)", "space_group": "Pna2_1", "property": "magnetic ordering temperature, exchange couplings and magnons", "method": {"name": "r²SCAN fit to collinear orders' energies, with a classical Monte Carlo", "program": "The DFT code and UppASD 6.0.2", "known_error": "Our tests had too few crystals with such spins to give its error."}, "notes": ["These values belong to the calculated collinear order, which may well not be the real one, and another order would have others.", "The couplings are from the energies of collinear orders, with the relaxed crystal held. 13 runs were made, in cells of up to 152 atoms. The k-meshes have 9 to 18 points.", "The model leaves out anisotropy, which can hold a collinear order against a small gain.", "The Curie–Weiss temperature is much rougher than an ordering temperature, and can have the wrong sign where couplings compete.", "A coupling's neighbours are the number of such pairs that an atom of its first site has, on average.", "With the same couplings, quantum spins S would have mean-field and Curie–Weiss temperatures (S + 1)/S times as large as these classical ones.", "The model leaves out the spins' dipolar energy, which matters where they order at a few kelvin.", "The remaining notes are on the crystal's structure and ground state.", "The gap in r²SCAN is typically 20 to 30% too narrow, by our tests.", "r²SCAN can choose the wrong magnetic order, or give one to a crystal that really has none."], "caution": "Some of these results are doubtful; see the notes after them.", "structure": {"cell": {"a": 25.761, "b": 4.342, "c": 6.7}, "sites": [["Gd", "4a", 0.0805, 0.1391, 0.001], ["Be", "4a", 0.2075, 0.3354, 0.1389], ["Be", "4a", 0.2096, 0.8322, 0.9157], ["B", "4a", 0.0035, 0.4577, 0.412], ["B", "4a", 0.0577, 0.9686, 0.431], ["B", "4a", 0.1302, 0.8508, 0.6596], ["B", "4a", 0.1315, 0.6247, 0.3301], ["B", "4a", 0.2485, 0.8208, 0.2794], ["O", "4a", 0.0109, 0.7732, 0.4433], ["O", "4a", 0.0439, 0.2719, 0.3512], ["O", "4a", 0.0456, 0.6356, 0.9443], ["O", "4a", 0.0838, 0.0018, 0.6232], ["O", "4a", 0.0934, 0.8383, 0.2831], ["O", "4a", 0.1474, 0.4211, 0.1912], ["O", "4a", 0.1513, 0.647, 0.523], ["O", "4a", 0.1512, 0.9095, 0.8408], ["O", "4a", 0.2173, 0.9702, 0.1438], ["O", "4a", 0.2209, 0.471, 0.9141], ["O", "4a", 0.2484, 0.5066, 0.2801]], "relaxed_in": "r²SCAN", "starting_structure": "a measured one from the Crystallography Open Database"}, "values": {"curie_temperature_K": null, "mean_field_temperature_K": 0.32, "curie_weiss_temperature_K": 0.32, "model_keeps_the_order": false, "magnon_bandwidth_meV": null, "mean_spins_with_what_they_induce_μB": {"Gd": 7.0}, "chief_couplings": [{"pair": "Gd–Gd", "distance_Å": 4.34, "neighbours": 2, "J_meV": 0.04}, {"pair": "Gd–Gd", "distance_Å": 5.47, "neighbours": 2, "J_meV": 0.0}, {"pair": "Gd–Gd", "distance_Å": 6.19, "neighbours": 2, "J_meV": 0.0}, {"pair": "Gd–Gd", "distance_Å": 6.7, "neighbours": 2, "J_meV": 0.0}, {"pair": "Gd–Gd", "distance_Å": 7.98, "neighbours": 2, "J_meV": 0.0}]}, "ground_state": {"method": "r²SCAN", "program": "dft", "energy_above_hull_meV_per_atom": 0, "magnetic_order": "ferromagnetic", "kind_of_order_is_decided_in_this_method": false}, "notes_on_the_results": {"notes": ["They are fitted to E = −Σ J e·e over pairs of unit vectors, so a positive J favours parallel spins. There are 6 couplings, out to 9.6 Å, which take in those of longer bonds. Of the couplings, 1 is too small to tell from none, and taken as none. The fit has no separate term for 3 bonds within that reach, the shortest at 7.70 Å, so their couplings are either missing or taken in by others. The fit misses the energies by 0.00 meV per spin, where those energies span 0.08 meV per spin.", "All of one atom's couplings add up to: Gd +0.08 meV.", "Cooled in UppASD, the model ends in a spiral or canted state, under 0.01 meV per spin below this order. That gain is 0.3% of the cooled state's energy. In that state the Gd–Gd pairs at 6.19 Å that are parallel in this order have a mean cosine of +0.71, and the Gd–Gd pairs at 6.70 Å that are parallel in this order have a mean cosine of 0.00.", "In a classical Monte Carlo (UppASD) the cooled state orders at 0.02 K, against 0.32 K in mean field. Since that state isn't the collinear order that was calculated, only the mean-field figure, which is nearly the same for both, is given as a value. Its couplings of over a twentieth of the strongest join the spins only into chains. The Monte Carlo's figure then rests on what little holds the order together, and on the shape of the sample that was simulated, so it isn't given as a value. Whether and where the real crystal orders would also depend on quantum fluctuations and on the anisotropy, which is left out.", "The remaining notes are on the crystal's structure and ground state.", "The magnetic order is undecided, since the lowest states are too close to rank with confidence."]}, "run_times": {"this_property": ["r²SCAN single point, 13 runs (spin-polarised): from 25 s (76 atoms, 18 k-points) to 95 s (152 atoms, 10 k-points) on 16 vCPUs (AMD EPYC), summing to 12 min.", "UppASD, classical Heisenberg Monte Carlo temperature scan with the model's ground state (4 spins and 20 couplings per cell, supercells of some thousands of spins): 31 s on 16 vCPUs (AMD EPYC).", "Together these used 3.4 vCPU-hours."]}}